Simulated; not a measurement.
{"material": "AlN with In on 16.7% of the cation sites and Y on 16.7% of the cation sites, stress-free", "series": ["AlN with 8 X on cation sites and 8 Y on cation sites, in a cell of 48 formula units, stress-free: the element X changes", "AlN with n In on cation sites and n Y on cation sites, in a cell of 48 formula units, stress-free: the number n changes", "AlN with 8 In on cation sites and 8 X on cation sites, in a cell of 48 formula units, stress-free: the element X changes"], "method": "Plane-wave PAW DFT in our DFT code, with static nuclei, in a neutral periodic cell of 48 formula units, Al32In8Y8N48. Structures were searched with the learned potential PET-MAD, which also proposed the steps, and relaxed on r²SCAN+rVV10's forces at the k-point (¼, ¼, ¼). Values in r²SCAN, PBEsol and LDA are each relaxed again in that functional, on its own lattice, and HSE06's are single points on the r²SCAN+rVV10 structures. Energies, gaps and charges are taken on four k-points that include Γ, after a search for lower electronic states, which also tries spin in the main method, and in the others if the gap is narrow. A gap is between the last filled and the first empty level there, a defect's included. The smooth cutoff is centred at 570 eV, or 510 eV in HSE06. The cell's size and c/a are free, and it keeps its hexagonal or cubic shape. The cations are in one fixed quasi-random arrangement. Coordinations are Hoppe's effective ones, with their weighted bond lengths. The layered structure is the wurtzite's own cell, relaxed with each column's mean buckling held at zero, so it needn't be a minimum. Rock salt and zinc blende have a quasi-random arrangement of their own. Two cells' levels are lined up by the mean electrostatic potential at their N atoms. There is no vibrational, surface or interface energy.", "known_errors": ["The checks against measurements give mean differences, for r²SCAN+rVV10 unless another method is named. Our marks were set beforehand. A value's is in brackets, and changes between compositions or stresses have to be within 50% of their size, with 80% going the right way.", "The lattice constant a, against AlScN and GaScN films: 0.8% off on 13 values (mark 1%); the changes are 31% off; 9 of 9 go the right way. This met our marks.", "The ratio c/a, against AlScN, AlBN, GaScN and ZnMgO films: 0.9% off on 20 values (mark 1.5%); the changes are 33% off; 12 of 12 go the right way. This met our marks.", "The HSE06 gap, against AlScN, AlBN, AlYN and ZnMgO films: 12% off on 13 values (mark 10%); the changes are 39% off; 7 of 8 go the right way. This missed our marks.", "The dopant's share past which rock salt is lower than wurtzite, against where it first appears in films: 33% off on 4 values (mark 25%). This missed our marks. It's 49% against 35 to 40% in AlScN, 37% against 58% in ZnMgO, and 19% against 30% in AlCrN.", "Other dopants weren't checked, nor the effects of vacancies or strain.", "VASP's r²SCAN+rVV10 differs by 1% on 7 energies (of 339 meV per formula unit on average).", "In undoped crystals, on 33 energies (of 350 meV per formula unit on average), the differences from the RPA are 3% for r²SCAN+rVV10, 5% for r²SCAN, 9% for PBEsol, 6% for LDA and 4% for HSE06.", "A doped cell's stress-free phases are searched twice, the second time harder. So a lower form may remain.", "Another quasi-random arrangement of the dopants changed 36 energies between phases by 5% on average, and 27 meV per formula unit at most."], "energy_over_the_wurtzite_phase_meV_per_formula_unit": {"layered hexagonal (held flat)": {"r²SCAN+rVV10": 259.2, "r²SCAN": 267.7, "PBEsol": 221.0, "LDA": 223.9, "HSE06": 257.5, "methods_agree_on_the_sign": "yes"}, "rock salt": {"r²SCAN+rVV10": 377.4, "r²SCAN": 418.6, "PBEsol": 303.3, "LDA": 299.0, "HSE06": 394.9, "methods_agree_on_the_sign": "yes"}, "zinc blende": {"r²SCAN+rVV10": 48.6, "r²SCAN": 48.5, "PBEsol": 44.5, "LDA": 44.9, "HSE06": 52.9, "methods_agree_on_the_sign": "yes"}}, "lowest_of_these": {"r²SCAN+rVV10": "wurtzite", "r²SCAN": "wurtzite", "PBEsol": "wurtzite", "LDA": "wurtzite", "HSE06": "wurtzite"}, "changes": {"from": "AlN, stress-free", "the layered hexagonal (held flat) phase's energy over the wurtzite phase's, in meV per formula unit": {"r²SCAN+rVV10": 41.8, "r²SCAN": 40.3, "PBEsol": 36.3, "LDA": 42.7, "HSE06": 41.6, "methods_agree_on_the_sign": "yes"}, "the rock salt phase's energy over the wurtzite phase's, in meV per formula unit": {"r²SCAN+rVV10": 76.5, "r²SCAN": 76.4, "PBEsol": 94.6, "LDA": 105.0, "HSE06": 104.5, "methods_agree_on_the_sign": "yes"}, "the zinc blende phase's energy over the wurtzite phase's, in meV per formula unit": {"r²SCAN+rVV10": 0.7, "r²SCAN": 0.2, "PBEsol": 0.0, "LDA": -0.2, "HSE06": 0.6, "methods_agree_on_the_sign": "too close to tell"}, "the wurtzite phase's gap, in eV": {"r²SCAN+rVV10": -2.23, "r²SCAN": -2.22, "PBEsol": -1.93, "LDA": -2.09, "HSE06": -2.19, "methods_agree_on_the_sign": "yes"}, "the wurtzite phase's last filled and first empty levels, in eV": {"HSE06": [0.53, -1.65]}}, "phases": {"wurtzite": {"search": "PET-MAD relaxed 51 starts, of which 51 kept this phase, and r²SCAN+rVV10 refined 2.", "r²SCAN+rVV10": {"a_A": 3.29, "c_A": 5.207, "c_over_a": 1.583, "mean_u": 0.3851, "least_and_most_buckling_of_a_column_A": [0.28, 0.75], "volume_per_cation_site_A3": 24.4, "by_element": {"Al": {"coordination": 4.0, "bond_A": 1.915, "bader_charge_e": 2.49}, "In": {"coordination": 4.0, "bond_A": 2.142, "bader_charge_e": 1.51}, "Y": {"coordination": 4.0, "bond_A": 2.216, "bader_charge_e": 1.97}, "N": {"coordination": 3.5, "bond_A": 1.958, "bader_charge_e": -2.24}}}, "r²SCAN": {"a_A": 3.295, "c_A": 5.217}, "PBEsol": {"a_A": 3.293, "c_A": 5.209}, "LDA": {"a_A": 3.266, "c_A": 5.167}, "gap_eV": {"r²SCAN+rVV10": 2.66, "r²SCAN": 2.68, "PBEsol": 2.18, "LDA": 2.33, "HSE06": 3.44}}, "layered hexagonal (held flat)": {"r²SCAN+rVV10": {"a_A": 3.473, "c_A": 4.503, "c_over_a": 1.297, "mean_u": 0.5, "least_and_most_buckling_of_a_column_A": [0.0, 0.0], "volume_per_cation_site_A3": 23.51, "by_element": {"Al": {"coordination": 4.1, "bond_A": 1.963, "bader_charge_e": 2.5}, "In": {"coordination": 4.6, "bond_A": 2.175, "bader_charge_e": 1.58}, "Y": {"coordination": 4.7, "bond_A": 2.236, "bader_charge_e": 1.97}, "N": {"coordination": 4.0, "bond_A": 2.016, "bader_charge_e": -2.26}}}, "r²SCAN": {"a_A": 3.477, "c_A": 4.518}, "PBEsol": {"a_A": 3.482, "c_A": 4.485}, "LDA": {"a_A": 3.455, "c_A": 4.443}, "gap_eV": {"r²SCAN+rVV10": 2.07, "r²SCAN": 2.08, "PBEsol": 1.62, "LDA": 1.79, "HSE06": 2.77}, "last_filled_and_first_empty_levels'_shifts_from_the_wurtzite_phase_eV": {"HSE06": [0.8, 0.13]}}, "rock salt": {"search": "PET-MAD relaxed 51 starts, of which 51 kept this phase, and r²SCAN+rVV10 refined 5.", "r²SCAN+rVV10": {"a_A": 4.349, "volume_per_cation_site_A3": 20.57, "by_element": {"Al": {"coordination": 5.2, "bond_A": 2.048, "bader_charge_e": 2.51}, "Y": {"coordination": 5.8, "bond_A": 2.309, "bader_charge_e": 2.0}, "In": {"coordination": 5.5, "bond_A": 2.239, "bader_charge_e": 1.63}, "N": {"coordination": 5.0, "bond_A": 2.098, "bader_charge_e": -2.28}}}, "r²SCAN": {"a_A": 4.363}, "PBEsol": {"a_A": 4.344}, "LDA": {"a_A": 4.308}, "gap_eV": {"r²SCAN+rVV10": 2.85, "r²SCAN": 2.88, "PBEsol": 2.39, "LDA": 2.32, "HSE06": 3.6}, "last_filled_and_first_empty_levels'_shifts_from_the_wurtzite_phase_eV": {"HSE06": [0.62, 0.77]}}, "zinc blende": {"search": "PET-MAD relaxed 51 starts, of which 51 kept this phase, and r²SCAN+rVV10 refined 2.", "r²SCAN+rVV10": {"a_A": 4.608, "volume_per_cation_site_A3": 24.45, "by_element": {"Al": {"coordination": 4.0, "bond_A": 1.914, "bader_charge_e": 2.48}, "Y": {"coordination": 4.0, "bond_A": 2.214, "bader_charge_e": 1.96}, "In": {"coordination": 4.0, "bond_A": 2.147, "bader_charge_e": 1.47}, "N": {"coordination": 3.5, "bond_A": 1.958, "bader_charge_e": -2.23}}}, "r²SCAN": {"a_A": 4.615}, "PBEsol": {"a_A": 4.611}, "LDA": {"a_A": 4.574}, "gap_eV": {"r²SCAN+rVV10": 2.65, "r²SCAN": 2.67, "PBEsol": 2.16, "LDA": 2.32, "HSE06": 3.41}, "last_filled_and_first_empty_levels'_shifts_from_the_wurtzite_phase_eV": {"HSE06": [-0.11, -0.14]}}}, "r²SCAN+rVV10_structure_of_the_wurtzite_phase": {"cell_A": [[9.869, 0.0, 0.0], [0.0, 11.396, 0.0], [0.0, 0.0, 10.414]], "fractional_positions": {"Al": "0.9973 0.0159 0.9978; 0.1654 0.2442 0.9990; 0.9960 0.1586 0.2471; 0.9925 0.0120 0.5021; 0.1505 0.2511 0.5007; 0.9946 0.1688 0.7501; 0.1625 0.4100 0.7511; 0.9954 0.6756 0.2662; 0.1580 0.9320 0.2584; 0.9879 0.4956 0.5163; 0.9894 0.6694 0.7447; 0.1572 0.9260 0.7516; 0.3326 0.1687 0.2599; 0.5102 0.4017 0.2542; 0.5159 0.2477 0.4894; 0.3371 0.4900 0.0032; 0.5024 0.7488 0.9951; 0.5079 0.9228 0.2581; 0.5143 0.7520 0.5079; 0.5068 0.9132 0.7440; 0.8310 0.2417 0.9908; 0.6737 0.1566 0.2608; 0.6773 0.9969 0.5010; 0.8335 0.2480 0.5076; 0.6765 0.1588 0.7395; 0.8268 0.4101 0.7459; 0.6572 0.4994 0.9917; 0.8421 0.9225 0.2593; 0.6778 0.5012 0.5105; 0.8303 0.7508 0.5086; 0.6726 0.6698 0.7472; 0.8382 0.9211 0.7435", "In": "0.1580 0.4081 0.2478; 0.3365 0.9975 0.0076; 0.3414 0.0074 0.4934; 0.3304 0.1650 0.7424; 0.5045 0.4145 0.7427; 0.3330 0.6696 0.7597; 0.6701 0.9962 0.0022; 0.8243 0.7582 0.9989", "Y": "0.9938 0.4901 0.9801; 0.1463 0.7630 0.0009; 0.1640 0.7608 0.4936; 0.5113 0.2537 0.0058; 0.3381 0.6689 0.2289; 0.3377 0.4896 0.4872; 0.8321 0.4077 0.2549; 0.6679 0.6688 0.2509", "N": "0.9980 0.0028 0.1859; 0.1623 0.2280 0.1852; 0.9907 0.1703 0.4357; 0.1348 0.4091 0.4522; 0.9976 0.0084 0.6863; 0.1464 0.2537 0.6840; 0.9991 0.1760 0.9363; 0.1886 0.4008 0.9363; 0.9998 0.5266 0.1900; 0.1479 0.7690 0.2276; 0.9768 0.6540 0.4498; 0.1482 0.9460 0.4356; 0.9963 0.4974 0.7061; 0.1477 0.7620 0.7132; 0.9837 0.6662 0.9192; 0.1495 0.9428 0.9306; 0.3364 0.0026 0.2197; 0.5072 0.2362 0.2212; 0.3302 0.1948 0.4431; 0.5370 0.4071 0.4360; 0.3338 0.9795 0.6982; 0.5198 0.2369 0.6738; 0.3231 0.1720 0.9462; 0.4967 0.4341 0.9409; 0.3504 0.4720 0.1911; 0.5085 0.7803 0.1715; 0.3609 0.6780 0.4426; 0.5240 0.9104 0.4405; 0.3138 0.4930 0.6949; 0.5163 0.7541 0.6902; 0.3398 0.6577 0.9759; 0.5013 0.9004 0.9242; 0.6732 0.9981 0.2105; 0.8315 0.2250 0.1777; 0.6777 0.1599 0.4447; 0.8319 0.4120 0.4696; 0.6709 0.9963 0.6863; 0.8344 0.2467 0.6896; 0.6842 0.1630 0.9186; 0.8011 0.3996 0.9320; 0.6494 0.4868 0.1730; 0.8514 0.7666 0.2037; 0.6721 0.6655 0.4640; 0.8400 0.9164 0.4463; 0.6830 0.5102 0.6906; 0.8323 0.7565 0.6922; 0.6531 0.6602 0.9344; 0.8531 0.9297 0.9251"}}, "run_times": ["one phase's search with PET-MAD, and its r²SCAN+rVV10 relaxations in our DFT code, 6 runs (96 atoms): 100 to 607 s each on 8 vCPUs (AMD EPYC, AMD EPYC 9755, Intel Xeon).", "one route's r²SCAN+rVV10 relaxations and elastic bands in our DFT code, with starts and steps from PET-MAD (96 atoms): 588 s on 8 vCPUs (AMD EPYC 9755).", "r²SCAN+rVV10 single points in our DFT code, with a search for lower electronic states and Bader charges (96 atoms): 644 s on 8 vCPUs (AMD EPYC 9755).", "the phases, bands and saddle relaxed again in r²SCAN, in our DFT code, with steps from PET-MAD (96 atoms): 620 s on 8 vCPUs (AMD EPYC 9755).", "r²SCAN single points in our DFT code, with a search for lower electronic states (96 atoms): 296 s on 8 vCPUs (AMD EPYC 9755).", "the phases, bands and saddle relaxed again in PBEsol, in our DFT code, with steps from PET-MAD (96 atoms): 457 s on 8 vCPUs (AMD EPYC 9755).", "PBEsol single points in our DFT code, with a search for lower electronic states (96 atoms): 82 s on 8 vCPUs (AMD EPYC 9755).", "the phases, bands and saddle relaxed again in LDA, in our DFT code, with steps from PET-MAD (96 atoms): 357 s on 8 vCPUs (AMD EPYC 9755).", "LDA single points in our DFT code, with a search for lower electronic states (96 atoms): 68 s on 8 vCPUs (AMD EPYC 9755).", "HSE06 single points in our DFT code, with a search for lower electronic states (96 atoms): 38 s on one H100."]}